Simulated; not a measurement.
{"formula": "Sr3CaAu2", "space_group": "C2/m", "property": "Bader charges", "method": {"name": "r²SCAN, with Bader's analysis of the density", "program": "our DFT code", "known_error": "In our tests on over 100 crystals, our DFT code's and VASP's mean charges of an element differed by 0.01 e in the median, and by about 0.3 e at most, in perchlorates, where our DFT code's match a calculation with all the electrons."}, "notes": ["Sites are numbered by element in the order of the structure's list, and are given only where an element's atoms differ by 0.05 e or more.", "A Bader charge is not an oxidation state: in a salt it's usually smaller, and in an alloy it also counts how the atoms share the space.", "Our own script averages the atoms' charges, and gives any maximum of the density on a bond between two like atoms of a non-metal or metalloid to those atoms.", "Electrons between the atoms, as in an electride, count as an atom's unless the density has a maximum there.", "The values leave out spin–orbit coupling."], "structure": {"cell": {"a": 18.294, "b": 4.607, "c": 12.55, "beta": 121.8}, "sites": [["Sr", "4i", 0.0897, 0, 0.434], ["Sr", "4i", 0.091, 0, 0.952], ["Sr", "4i", 0.3404, 0, 0.251], ["Ca", "4i", 0.3281, 0, 0.739], ["Au", "4i", 0.27, 0, 0.4429], ["Au", "4i", 0.2703, 0, 0.9404]], "relaxed_in": "r²SCAN", "starting_structure": "a calculated one from the Alexandria database"}, "values": {"mean_charges_e": {"Sr": 0.92, "Ca": 1.05, "Au": -1.91}, "charges_of_unlike_sites_e": {"Sr1": 0.74, "Sr2": 0.91, "Sr3": 1.1, "Au1": -1.96, "Au2": -1.85}, "mean_basin_volumes_Å3": {"Sr": 34.6, "Ca": 25.9, "Au": 47.5}}, "ground_state": {"method": "r²SCAN", "program": "our DFT code", "energy_above_hull_meV_per_atom": 44, "magnetic_order": "none"}, "run_times": {"this_property": ["Our DFT code, r²SCAN single point with Bader charges (12 atoms, 216 k-points): 16 s on 16 vCPUs (AMD EPYC)."]}}